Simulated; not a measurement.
{"formula": "Sc2Ti2O7", "space_group": "C2/m", "property": "Bader charges", "method": {"name": "r²SCAN, with Bader's analysis of the density", "program": "our DFT code", "known_error": "In our tests on over 100 crystals, our DFT code's and VASP's mean charges of an element differed by 0.01 e in the median, and by about 0.3 e at most, in perchlorates, where our DFT code's match a calculation with all the electrons."}, "notes": ["Sites are numbered by element in the order of the structure's list, and are given only where an element's atoms differ by 0.05 e or more.", "A Bader charge is not an oxidation state: in a salt it's usually smaller, and in an alloy it also counts how the atoms share the space.", "Our own script averages the atoms' charges, and gives any maximum of the density on a bond between two like atoms of a non-metal or metalloid to those atoms.", "The remaining notes are on the crystal's structure and ground state.", "In a wide-gap oxide of Ti, V, Nb, Ta, Mo or W, the gap in r²SCAN is typically 0 to 15% below the measured edge of absorption, by our tests."], "structure": {"cell": {"a": 6.365, "b": 8.891, "c": 5.171, "beta": 100.38}, "sites": [["Sc", "4g", 0, 0.3126, 0], ["Ti", "4i", 0.2541, 0, 0.395], ["O", "2c", 0, 0, 0.5], ["O", "4i", 0.4318, 0, 0.7314], ["O", "8j", 0.2288, 0.1724, 0.1996]], "relaxed_in": "r²SCAN", "starting_structure": "a calculated one from the Materials Project"}, "values": {"mean_charges_e": {"Sc": 2.14, "Ti": 2.3, "O": -1.27}, "charges_of_unlike_sites_e": {"O1": -1.14, "O2": -1.33, "O3": -1.27}, "mean_basin_volumes_Å3": {"Sc": 8.8, "Ti": 7.6, "O": 15.9}}, "ground_state": {"method": "r²SCAN", "program": "our DFT code", "energy_above_hull_meV_per_atom": 10, "magnetic_order": "none"}, "run_times": {"this_property": ["Our DFT code, r²SCAN single point with Bader charges (11 atoms, 288 k-points): 11 s on 4 vCPUs (AMD EPYC)."]}}